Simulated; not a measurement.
{"formula": "Pd2CuGa", "space_group": "I4/mmm", "property": "orbital make-up of the electronic states", "method": {"name": "r²SCAN, with Löwdin's projections of the states", "program": "our DFT code", "known_error": "In our tests on 61 crystals, our DFT code and VASP agreed within 0.05 eV on a centre and 1 point on a share nine times in ten, but another choice of orbitals often changes a share by 10 to 60% of itself, and typically moves a centre by 0.1 eV, or by 0.3 for an early metal's d and 0.7 for a metal's p."}, "notes": ["Our DFT code projects the states on free atoms' orbitals, made orthogonal by Löwdin's method, and our own script averages over energy, so counts and shares are approximate.", "A shell's centre is the mean energy of the middle 80% of its filled states, over all its element's atoms, and its marks are the means around their 10% and 90% points. Its count includes its share of the bonds, so a formally empty shell has one too.", "Energies are from the Fermi level, and states are counted down to −12 eV, or −17 for Ga 4s and Ga 4p. A shell may have gaps between its marks, so its centre is a mean and needn't be a level. Weight in a distant band can pull a mark far out, and the centre too.", "Densities of states are of both spins, and are converged to about 5%, except beside narrow peaks and in dips. Those at the Fermi level are averaged over about 0.1 eV, so beside a steep edge they take in its tail.", "The rest of the states lies in shells that aren't named, such as most elements' outer s, or in no orbital, as between the atoms. Most metals' empty p shells aren't projected on, so their neighbours' counts and shares take in part of that weight."], "values": {"filled_shells": {"Pd 4d": {"electrons_per_atom": 9.3, "centre_eV": -3.5, "lower_mark_eV": -5.4, "upper_mark_eV": -1.6}, "Cu 3d": {"electrons_per_atom": 9.8, "centre_eV": -2.65, "lower_mark_eV": -4.4, "upper_mark_eV": -1.5}, "Ga 4s": {"electrons_per_atom": 1.2, "centre_eV": -7.27, "lower_mark_eV": -9.1, "upper_mark_eV": -1.9}, "Ga 4p": {"electrons_per_atom": 2.2, "centre_eV": -4.11, "lower_mark_eV": -6.5, "upper_mark_eV": -0.8}}, "states_at_the_fermi_level_per_eV_per_atom": 0.23, "mean_states_per_eV_per_atom_in_ranges_from_the_fermi_level": {"−1.5 to 0 eV": 0.49, "−0.3 to 0 eV": 0.23, "0 to 0.3 eV": 0.24, "0 to 1.5 eV": 0.32}, "shares_at_the_fermi_level_percent": {"Ga 4p": 34, "Pd 4d": 31, "Cu 3d": 11, "Ga 4s": 6, "the rest": 18}, "states_at_the_fermi_level_per_eV_per_atom_of_its_element": {"Pd 4d": 0.14, "Cu 3d": 0.11, "Ga 4s": 0.057, "Ga 4p": 0.32}}, "structure": {"cell": {"a": 4.019, "c": 6.783}, "sites": [["Pd", "4d", 0, 0.5, 0.25], ["Cu", "2a", 0, 0, 0], ["Ga", "2b", 0, 0, 0.5]], "relaxed_in": "r²SCAN", "starting_structure": "a calculated one from the Open Quantum Materials Database"}, "ground_state": {"method": "r²SCAN", "program": "our DFT code", "energy_above_hull_meV_per_atom": 0, "magnetic_order": "none"}, "notes_on_the_results": {"notes": ["Within 1.5 eV of the Fermi level the density of states, per eV and atom and averaged over about 0.1 eV, is highest (1.95) at the lower end of that range. Within 1.5 eV of the Fermi level it is lowest (0.23) at −0.10 eV."]}, "run_times": {"this_property": ["Our DFT code, r²SCAN single point with density of states (4 atoms, 11×11×11 k-mesh, 19×19×19 k-mesh for the density of states): 27 s on 4 vCPUs (AMD EPYC)."]}}